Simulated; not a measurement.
{"formula": "HfNi2Cu", "space_group": "Pmmn", "property": "Bader charges", "method": {"name": "r²SCAN, with Bader's analysis of the density", "program": "our DFT code", "known_error": "In our tests on over 100 crystals, our DFT code's and VASP's mean charges of an element differed by 0.01 e in the median, and by about 0.3 e at most, in perchlorates, where our DFT code's match a calculation with all the electrons."}, "notes": ["A Bader charge is not an oxidation state: in a salt it's usually smaller, and in an alloy it also counts how the atoms share the space.", "Our own script averages the atoms' charges, and gives any maximum of the density on a bond between two like atoms of a non-metal or metalloid to those atoms.", "Electrons between the atoms, as in an electride, count as an atom's unless the density has a maximum there.", "The values leave out spin–orbit coupling."], "values": {"mean_charges_e": {"Hf": 1.61, "Ni": -0.61, "Cu": -0.4}, "mean_basin_volumes_Å3": {"Hf": 12.5, "Ni": 13.4, "Cu": 12.8}}, "structure": {"origin_choice": 2, "cell": {"a": 4.286, "b": 5.302, "c": 4.591}, "sites": [["Hf", "2a", 0.25, 0.25, 0.1607], ["Ni", "4e", 0.25, 0.0041, 0.6654], ["Cu", "2b", 0.25, 0.75, 0.2103]], "relaxed_in": "r²SCAN", "starting_structure": "a calculated one from the Alexandria database"}, "ground_state": {"method": "r²SCAN", "program": "our DFT code", "energy_above_hull_meV_per_atom": 47, "magnetic_order": "none"}, "run_times": {"this_property": ["Our DFT code, r²SCAN single point with Bader charges (8 atoms, 864 k-points): 54 s on 4 vCPUs (AMD EPYC)."]}}